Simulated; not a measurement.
{"formula": "CuInTeS", "space_group": "Cc", "property": "spin–orbit splittings at the band edges", "method": {"name": "r²SCAN with spin–orbit coupling", "program": "dft", "known_error": "In our tests on 11 semiconductors with no atom heavier than tellurium, r²SCAN's split-off energies were typically 5% under the measured ones (in Carrier and Wei, arXiv:cond-mat/0403409), while its gaps are usually too narrow, and its spin splittings have had only one test against measurement (Sakano et al., arXiv:1205.3005)."}, "notes": ["The bands, and so the gap, were made self-consistent with spin–orbit coupling, with no atom moved.", "Coordinates of k are in the reciprocal axes of the conventional cell.", "The remaining notes are on the crystal's structure and ground state.", "The ground state's two gaps alone don't show whether spin–orbit coupling has inverted the bands.", "r²SCAN+rVV10 puts Cu's and Ag's filled d levels too high, so such a compound's gap is typically 0.6 to 1.1 eV too narrow, and can close."], "caution": "Some of these results are doubtful; see the notes after them.", "values": {"r²SCAN_gap_without_the_coupling_eV": 0.49, "r²SCAN_gap_with_the_coupling_eV": 0.42, "valence_top_at": "near k = (0, 0.04, 0)", "conduction_bottom_at": "near k = (0, 0, 0.01)", "valence_split_off_energy_eV": 0.18, "valence_spin_splitting_meV": 61, "valence_spin_splitting_coefficient_α_eV_Å": 1.1, "conduction_spin_splitting_meV": 32, "conduction_spin_splitting_coefficient_α_eV_Å": 1.2}, "structure": {"cell": {"a": 8.259, "b": 8.259, "c": 7.166, "beta": 125.06}, "sites": [["Cu", "4a", 0, 0.0969, 0], ["In", "4a", 0.0433, 0.3608, 0.5006], ["Te", "4a", 0.379, 0.1436, 0.2489], ["S", "4a", 0.4136, 0.3881, 0.7515]], "relaxed_in": "r²SCAN+rVV10", "starting_structure": "a calculated one from the Open Quantum Materials Database"}, "ground_state": {"method": "r²SCAN+rVV10", "program": "dft", "energy_above_hull_meV_per_atom": 23, "magnetic_order": "none"}, "notes_on_the_results": {"notes": ["r²SCAN's gap with the coupling, 0.42 eV, is well under HSE06's with spin–orbit coupling, 0.98, which can make the spin splittings many times too large.", "Without the coupling, the valence edge at Γ has three levels within 73 meV. With it, the second pair of levels there lies 66 meV lower than the first, and the third 221 meV lower. That fits one threefold level which the crystal field has split, with a split-off energy of 180 meV, though the levels' orbitals weren't examined.", "Without the coupling, the conduction edge isn't a threefold level that lies clear of the other bands, so it gets no split-off energy.", "Spins at the valence edge: the next level's spin isn't opposed to the edge's. The edge and the nearest level with an opposed spin lie 61 meV apart. The edge lies 0.032 Å⁻¹ from Γ, where time reversal makes them meet, and 16 meV higher than the band there. Near Γ they part by 2αk, with a linear coefficient α of 1.05 eV Å along [0 1 0], 0.55 roughly along [1 0 2], and next to nothing at right angles to both. The spins keep mostly to one axis, along [3 0 −2]. Their component along it makes up 98% of their squared length, with each direction of k weighted by its splitting squared. But the spin–orbit field that splits the branches keeps less to one axis than the spins do, since they follow it more fully along some axes than along others. The field's share, which is the largest α² over the sum of α² along α's three principal axes, is 79%, and counts as the overall share.", "Spins at the conduction edge: the band's two branches lie 32 meV apart. The edge lies 0.014 Å⁻¹ from Γ, where time reversal makes them meet, and 8.4 meV lower than the band there. Near Γ they part by 2αk, with a linear coefficient α of 1.23 eV Å roughly along [1 0 2], 1.04 along [0 1 0], and next to nothing at right angles to both. The spins circle round the point at right angles to k, in Rashba's pattern. Their component along any one axis makes up at most 59% of their squared length, with each direction of k weighted by its splitting squared."]}, "run_times": {"this_property": ["r²SCAN single point, 2 runs (8 atoms): 19 s (60 k-points) and 23 s (200 k-points) on 4 vCPUs (Intel Xeon).", "r²SCAN single point with band energies (8 atoms, 128 k-points, bands at 172 k-points): 34 s on 16 vCPUs (Intel Xeon).", "r²SCAN single point with band energies (8 atoms, 128 k-points, bands at 5 k-points): 37 s on 4 vCPUs (Intel Xeon).", "r²SCAN+SOC single point with band energies (8 atoms, 75 k-points, with a search for the band edges): 3.0 min on 16 vCPUs (Intel Xeon).", "Together these used 63 vCPU-minutes."]}}